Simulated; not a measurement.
{"conductor": "Mo (bcc)", "boundary": "Σ7 (321)[-111] symmetric tilt boundary", "disorientation_deg": 38.2, "guest": "C", "series": ["The resistance that guests add to the Σ7 (321)[-111] symmetric tilt boundary of Mo (bcc)", "The resistance that C adds to conductors' grain boundaries"], "method": "Landauer transmission at zero bias between two semi-infinite perfect crystals, from plane-wave PAW DFT in our DFT code, in r²SCAN, PBEsol and LAK (the meta-GGA of Lebeda, Aschebrock and Kümmel), all on one structure. The junction's potential comes from a slab of 60 atoms, with about 15 Å or more of each crystal, k-points that span 38 Å or more, a Gaussian smearing of 0.1 eV and no search for lower electronic states. Each crystal's potential comes from a bulk run of its own. The plane waves fade out smoothly around 450 eV in r²SCAN, 390 eV in PBEsol and 570 eV in LAK. The conductance per area, G, is averaged over the electrons' energies at 300 K, with the atoms at rest, and is summed over 1,386 inequivalent k-points in r²SCAN, which the program refined. With G₁ and G₂ the perfect crystals' ballistic conductances, the specific resistance is 1/G − (1/G₁ + 1/G₂)/2, a formula that takes the arriving electrons' directions to be randomised. 1 fΩ m² is 10⁻¹⁵ Ω m². Those sizes and methods are of the cell with 5.38 guests per nm². The clean boundary has the same cutoffs, in its own repeat.", "structure_found_by": "The clean boundary is flat, ordered and at 0 K. 2,444 trials on interatomic potentials, ranked by the learned potential PET-MAD, proposed its forms. r²SCAN relaxed the best in a periodic bicrystal, whose boundaries are about 13 Å apart, and this is the lowest that ended soundly, or the simplest that ties with it. It was then set between two perfect crystals at r²SCAN's lattice, which were held at the offset of that bicrystal's grains, and r²SCAN relaxed the 20 Å between them again, in a slab with about 7 Å or more of each. At 1.08 guests per nm², a learned potential proposed the guest's sites, r²SCAN relaxed 19 of them, and the lowest sound one was taken. Each denser cell starts from that site in a smaller repeat, with no new search, so it needn't be the lowest form at its coverage, and whether it would form wasn't calculated. Every cell was relaxed as a bicrystal with guests at one of its two boundaries, whose grains could part and slide, and then between perfect crystals as the clean one was. The guests are an ordered array, and not a random one. The dilute guest had no moment over 0.1 μB, so no cell has spin.", "tests": "On 15 ordered grain boundaries in 11 conductors, 25 Å of each crystal in the slab changed the resistance by at most 0.5%. Relaxing a region about 10 Å thicker around each of those boundaries changed its resistance by at most 2%. As a second code, SIESTA with TBtrans repeated 200 of our smaller ordered boundaries in PBEsol, on the same structures and by the same formula. Of those, 95 had a guest, and 183 were drawn at random. It gave no result on 2 more. Our DFT code's whole resistance differed from SIESTA's by a median 1.3%, and by at most 20%. In seven null tests, in which the guest was the host's own atom in a shaken supercell, the resistance came within 1.5% of the clean boundary's, and our margin for a real change is twice that. Without the refined run, what the guests add in the main method moved by a median 0.2% of the clean boundary's resistance, and by at most 3%, in 51 cells of 19 cases. A null test at copper's coherent twin was then 3.6% off, so without that run the margin is 7% at a boundary that reflects under a tenth.", "lab_check": "We found no usable measurement of what a known amount of an impurity adds to a boundary's resistance. On elemental metals' clean boundaries this method missed its lab check, as in earlier studies, since real polycrystals resisted up to several times as much.", "the_dilute_site": {"about": "In r²SCAN, PBEsol and RPBE, on r²SCAN's structures, scaled to each method's lattice, at a fixed length and at 0 K. A negative energy favours the boundary over the guest's lowest site in the bulk. In 20 tests, twice the area moved such an energy by about 0.04 eV on average (3 to 6% of the mean size), and by 0.2 eV at most. The lab check above isn't of these energies.", "sort": "an added atom", "distance_from_the_boundary's_plane_A": 0.65, "segregation_energy_eV": {"r²SCAN": -1.85, "PBEsol": -1.84, "RPBE": -1.62}}, "by_coverage": [{"guests_per_nm2": 1.08, "guests'_spacing_along_their_rows_and_between_those_A": [9.3, 9.9], "doubts": ["Some of these results are doubtful; see the notes after them."], "results": {"r²SCAN": {"specific_resistance_fOhm_m2": 0.766, "conductance_per_fOhm_m2": 0.6228, "perfect_crystal's_ballistic_conductance_per_fOhm_m2": 1.19, "percent_of_channels_reflected": 47.7, "program's_estimate_of_the_k_sum's_error_in_the_conductance_percent": 0.8}, "PBEsol": {"specific_resistance_fOhm_m2": 0.736, "conductance_per_fOhm_m2": 0.6461, "perfect_crystal's_ballistic_conductance_per_fOhm_m2": 1.23, "percent_of_channels_reflected": 47.6, "program's_estimate_of_the_k_sum's_error_in_the_conductance_percent": 0.8}, "LAK": {"specific_resistance_fOhm_m2": 0.805, "conductance_per_fOhm_m2": 0.5963, "perfect_crystal's_ballistic_conductance_per_fOhm_m2": 1.15, "percent_of_channels_reflected": 48.0, "program's_estimate_of_the_k_sum's_error_in_the_conductance_percent": 0.7}}, "clean_boundary's_specific_resistance_fOhm_m2": {"r²SCAN": 0.767, "PBEsol": 0.739, "LAK": 0.802}, "added_resistance_fOhm_m2": {"r²SCAN": 0.0, "PBEsol": -0.002, "LAK": 0.003}, "added_as_percent_of_the_clean": {"r²SCAN": 0, "PBEsol": 0, "LAK": 0}, "agreement": "The change is within our margin of 3% in every method.", "in_r²SCAN": {"guest's_neighbours_within_1.25_times_its_shortest_bonds_A": {"Mo": [2.08, 2.13, 2.28, 2.34, 2.4, 2.43, 2.46]}, "widening_over_the_clean_boundary_A": 0.04, "grains'_slide_from_the_start_A": 0.16, "largest_change_in_a_distance_under_3.5_A_from_the_start_A": 0.07, "guest's_Bader_charge_e": -1.47}, "notes_on_the_results": {"doubts": ["In r²SCAN and PBEsol and LAK this cell or the clean one lacks the second, refined self-consistent run, so their difference is less sure.", "In the transmission's longer slab r²SCAN leaves a force of 0.11 eV/Å on a relaxed atom."]}}, {"guests_per_nm2": 2.69, "guests'_spacing_along_their_rows_and_between_those_A": [5.5, 6.8], "doubts": ["Some of these results are doubtful; see the notes after them."], "results": {"r²SCAN": {"specific_resistance_fOhm_m2": 0.827, "conductance_per_fOhm_m2": 0.6, "perfect_crystal's_ballistic_conductance_per_fOhm_m2": 1.19, "percent_of_channels_reflected": 49.6, "program's_estimate_of_the_k_sum's_error_in_the_conductance_percent": 0.7}, "PBEsol": {"specific_resistance_fOhm_m2": 0.779, "conductance_per_fOhm_m2": 0.6286, "perfect_crystal's_ballistic_conductance_per_fOhm_m2": 1.23, "percent_of_channels_reflected": 49.0, "program's_estimate_of_the_k_sum's_error_in_the_conductance_percent": 0.8}, "LAK": {"specific_resistance_fOhm_m2": 0.884, "conductance_per_fOhm_m2": 0.5692, "perfect_crystal's_ballistic_conductance_per_fOhm_m2": 1.15, "percent_of_channels_reflected": 50.3, "program's_estimate_of_the_k_sum's_error_in_the_conductance_percent": 0.8}}, "clean_boundary's_specific_resistance_fOhm_m2": {"r²SCAN": 0.767, "PBEsol": 0.739, "LAK": 0.802}, "added_resistance_fOhm_m2": {"r²SCAN": 0.06, "PBEsol": 0.04, "LAK": 0.082}, "added_as_percent_of_the_clean": {"r²SCAN": 8, "PBEsol": 5, "LAK": 10}, "agreement": "All 3 methods with a value have it raise the resistance, by 5% to 10%.", "in_r²SCAN": {"guest's_neighbours_within_1.25_times_its_shortest_bonds_A": {"Mo": [2.13, 2.16, 2.3, 2.36, 2.37, 2.37, 2.39]}, "widening_over_the_clean_boundary_A": 0.07, "grains'_slide_from_the_start_A": 0.46, "largest_change_in_a_distance_under_3.5_A_from_the_start_A": 0.22, "guest's_Bader_charge_e": -1.48}, "notes_on_the_results": {"doubts": ["From its start at the searched site the grains slid by 0.5 Å, and neighbours' distances changed by up to 0.2 Å. So the boundary has changed its form, and the added resistance includes that.", "In r²SCAN and PBEsol and LAK this cell or the clean one lacks the second, refined self-consistent run, so their difference is less sure.", "In the transmission's longer slab r²SCAN leaves a force of 0.11 eV/Å on a relaxed atom."]}}, {"guests_per_nm2": 5.38, "guests'_spacing_along_their_rows_and_between_those_A": [2.7, 6.8], "doubts": ["Some of these results are doubtful; see the notes after them."], "results": {"r²SCAN": {"specific_resistance_fOhm_m2": 0.923, "conductance_per_fOhm_m2": 0.5673, "perfect_crystal's_ballistic_conductance_per_fOhm_m2": 1.19, "percent_of_channels_reflected": 52.4, "program's_estimate_of_the_k_sum's_error_in_the_conductance_percent": 0.7}, "PBEsol": {"specific_resistance_fOhm_m2": 0.867, "conductance_per_fOhm_m2": 0.5954, "perfect_crystal's_ballistic_conductance_per_fOhm_m2": 1.23, "percent_of_channels_reflected": 51.6, "program's_estimate_of_the_k_sum's_error_in_the_conductance_percent": 0.7}, "LAK": {"specific_resistance_fOhm_m2": 0.997, "conductance_per_fOhm_m2": 0.5352, "perfect_crystal's_ballistic_conductance_per_fOhm_m2": 1.15, "percent_of_channels_reflected": 53.4, "program's_estimate_of_the_k_sum's_error_in_the_conductance_percent": 0.7}}, "clean_boundary's_specific_resistance_fOhm_m2": {"r²SCAN": 0.767, "PBEsol": 0.739, "LAK": 0.802}, "added_resistance_fOhm_m2": {"r²SCAN": 0.157, "PBEsol": 0.129, "LAK": 0.195}, "added_as_percent_of_the_clean": {"r²SCAN": 20, "PBEsol": 17, "LAK": 24}, "agreement": "All 3 methods with a value have it raise the resistance, by 17% to 24%.", "in_r²SCAN": {"guest's_neighbours_within_1.25_times_its_shortest_bonds_A": {"Mo": [2.16, 2.16, 2.26, 2.26, 2.3, 2.39, 2.45]}, "widening_over_the_clean_boundary_A": 0.09, "grains'_slide_from_the_start_A": 0.64, "largest_change_in_a_distance_under_3.5_A_from_the_start_A": 0.21, "guest's_Bader_charge_e": -1.39}, "notes_on_the_results": {"doubts": ["From its start at the searched site the grains slid by 0.6 Å, and neighbours' distances changed by up to 0.2 Å. So the boundary has changed its form, and the added resistance includes that.", "In r²SCAN and PBEsol and LAK this cell or the clean one lacks the second, refined self-consistent run, so their difference is less sure.", "In the transmission's longer slab r²SCAN leaves a force of 0.11 eV/Å on a relaxed atom."]}}], "the_boundary": {"about": "In r²SCAN, for the clean boundary in the periodic bicrystal. A bond joins atoms within 3.8 Å. An atom is disturbed if its neighbours lie, as a root mean square, over a tenth of the shortest bond from their places in either grain.", "lattice_constants_A": [3.151, 3.151, 3.151], "energy_J_m2": 1.988, "excess_volume_A3_per_A2": 0.24, "repeat's_area_A2": 18.6, "the_boundary's_plane_is": "no mirror or glide plane", "disturbed_atoms_per_nm2": 32.3, "net_bonds_missing_per_nm2": 10.8, "shortest_distances_A": {"bicrystal": {"Mo–Mo": 2.5}, "bulk": {"Mo–Mo": 2.73}}}, "structure_at_5.38_guests_per_nm2": {"guest's_place_among_the_atoms_between_counted_from_0": 11, "repeat_in_the_plane_A": [[2.7287, 0.0, 0.0], [-0.9096, 6.8065, 0.0]], "lower_crystal": {"fills_the_heights_below_A": 3.26, "vectors_A": [[2.7287, 0.0, 0.0], [-0.9096, 6.8065, 0.0], [-0.9096, 2.4309, 0.8421]], "atoms_A": [["Mo", -0.013, 4.634, 6.207]]}, "atoms_between_A": [["Mo", 1.812, 4.142, 3.684], ["Mo", 0.897, 6.579, 4.52], ["Mo", 0.898, 2.197, 5.367], ["Mo", -0.016, 4.628, 6.2], ["Mo", -0.017, 0.266, 7.045], ["Mo", 1.808, 2.685, 7.906], ["Mo", 0.884, 5.102, 8.681], ["Mo", 0.902, 0.771, 9.585], ["Mo", 0.177, 3.123, 10.567], ["Mo", 1.615, 5.558, 11.085], ["Mo", 1.722, 1.184, 12.239], ["C", 1.626, 3.48, 12.267], ["Mo", -0.594, 5.57, 13.449], ["Mo", 0.347, 3.115, 13.968], ["Mo", 1.213, 0.739, 14.952], ["Mo", 1.227, 5.054, 15.85], ["Mo", 2.102, 2.648, 16.624], ["Mo", 0.298, 0.219, 17.487], ["Mo", 0.301, 4.589, 18.335], ["Mo", 1.21, 2.159, 19.161], ["Mo", 1.207, 6.536, 20.01], ["Mo", 2.119, 4.099, 20.852], ["Mo", 0.297, 1.674, 21.698], ["Mo", 0.303, 6.047, 22.531]], "upper_crystal": {"fills_the_heights_above_A": 22.955, "vectors_A": [[-2.7287, 0.0, 0.0], [0.9096, -6.8065, 0.0], [0.9096, -2.4309, 0.8421]], "atoms_A": [["Mo", 1.208, 2.162, 19.166]]}}, "run_times": ["r²SCAN relaxation between two leads, in our DFT code, 2 runs (39 to 40 atoms): 66 to 148 s each on 16 vCPUs (AMD EPYC, Intel Xeon).", "r²SCAN relaxation of a bicrystal and its third vector, in our DFT code, 2 runs (150 to 151 atoms): 181 to 367 s each on 32 vCPUs (AMD EPYC, Intel Xeon).", "r²SCAN relaxation between two leads, in our DFT code, 2 runs (79 to 196 atoms): 96 to 831 s each on 32 vCPUs (AMD EPYC, AMD EPYC 9755).", "r²SCAN transmission in our DFT code, 2 runs (119 to 296 atoms): 131 to 470 s each on one H100.", "PBEsol transmission in our DFT code, 2 runs (119 to 296 atoms): 118 to 479 s each on one H100.", "LAK transmission in our DFT code, 2 runs (119 to 296 atoms): 170 to 815 s each on one H100.", "r²SCAN transmission in our DFT code, 2 runs (59 to 60 atoms): 2,226 to 2,557 s each on 16 vCPUs (AMD EPYC 9755, Intel Xeon).", "PBEsol transmission in our DFT code, 2 runs (59 to 60 atoms): 1,893 to 4,215 s each on 16 vCPUs (Intel Xeon).", "LAK transmission in our DFT code, 2 runs (59 to 60 atoms): 2,690 to 2,984 s each on 16 vCPUs (AMD EPYC 9755, Intel Xeon).", "r²SCAN relaxation of a bicrystal and its third vector, in our DFT code, 4 runs (30 to 61 atoms): 48 to 323 s each on 16 vCPUs (AMD EPYC, Intel Xeon 6975P-C)."]}